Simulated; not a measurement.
{"formula": "CsUBS4", "space_group": "P2_1/m", "property": "Bader charges", "method": {"name": "r²SCAN, with Bader's analysis of the density", "program": "our DFT code", "known_error": "In our tests on over 100 crystals, our DFT code's and VASP's mean charges of an element differed by 0.01 e in the median, and by about 0.3 e at most, in perchlorates, where our DFT code's match a calculation with all the electrons."}, "notes": ["A Bader charge is not an oxidation state: in a salt it's usually smaller, and in an alloy it also counts how the atoms share the space.", "Our own script averages the atoms' charges, and gives any maximum of the density on a bond between two like atoms of a non-metal or metalloid to those atoms.", "The values leave out spin–orbit coupling.", "The remaining notes are on the crystal's structure and ground state.", "A partly filled 5f shell has several states in r²SCAN, and a calculation can end in one that is up to 0.1 eV per atom above the lowest, with another gap and another ranking of the magnetic orders.", "The ground state's moments on uranium are the spins alone, without the orbital moments that spin–orbit coupling brings. The real moments on uranium, and their order, may be quite different, or they may vanish.", "r²SCAN puts the filled 5f levels of uranium too high and the empty ones too low, so the real gap may be much wider than r²SCAN's.", "With spin–orbit coupling a gap in r²SCAN is usually too narrow, so it needn't be nearer the real one than the gap without.", "r²SCAN can choose the wrong magnetic order, or give one to a crystal that really has none."], "caution": "The crystal's structure or ground state is in some doubt; see the notes after the results.", "values": {"mean_charges_e": {"Cs": 0.84, "U": 2.15, "B": 1.56, "S": -1.14}, "mean_basin_volumes_Å3": {"Cs": 37.7, "U": 19.3, "B": 3.8, "S": 27.9}}, "structure": {"cell": {"a": 6.015, "b": 6.441, "c": 9.285, "beta": 106.47}, "sites": [["Cs", "2e", 0.2233, 0.25, 0.4366], ["U", "2e", 0.6924, 0.25, 0.9521], ["B", "2e", 0.142, 0.25, 0.8361], ["S", "2e", 0.1588, 0.25, 0.0499], ["S", "2e", 0.8299, 0.25, 0.7044], ["S", "4f", 0.311, 0.0079, 0.8003]], "relaxed_in": "r²SCAN", "starting_structure": "a calculated one from the Alexandria database"}, "ground_state": {"method": "r²SCAN", "program": "our DFT code", "energy_above_hull_meV_per_atom": 0, "magnetic_order": "ferromagnetic", "kind_of_order_is_decided_in_this_method": false}, "notes_on_the_results": {"notes": ["The remaining notes are on the crystal's structure and ground state.", "The magnetic order is undecided, since the lowest states are too close to rank with confidence."]}, "run_times": {"this_property": ["Our DFT code, r²SCAN single point with Bader charges (14 atoms, 120 k-points, spin-polarised): 21 s on 16 vCPUs (AMD EPYC)."]}}